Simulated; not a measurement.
{"formula": "Ba2SrAl2Sn2", "space_group": "Immm", "property": "Bader charges", "method": {"name": "r²SCAN, with Bader's analysis of the density", "program": "our DFT code", "known_error": "In our tests on over 100 crystals, our DFT code's and VASP's mean charges of an element differed by 0.01 e in the median, and by about 0.3 e at most, in perchlorates, where our DFT code's match a calculation with all the electrons."}, "notes": ["A Bader charge is not an oxidation state: in a salt it's usually smaller, and in an alloy it also counts how the atoms share the space.", "Our own script averages the atoms' charges, and gives any maximum of the density on a bond between two like atoms of a non-metal or metalloid to those atoms.", "Electrons between the atoms, as in an electride, count as an atom's unless the density has a maximum there.", "The values leave out spin–orbit coupling."], "caution": "Some of these results are doubtful; see the notes after them.", "structure": {"cell": {"a": 4.579, "b": 5.137, "c": 20.676}, "sites": [["Ba", "4i", 0, 0, 0.1818], ["Sr", "2b", 0, 0.5, 0.5], ["Al", "4j", 0.5, 0, 0.4394], ["Sn", "4i", 0, 0, 0.3664]], "relaxed_in": "r²SCAN", "starting_structure": "a calculated one from the Open Quantum Materials Database"}, "values": {"mean_charges_e": {"Ba": 1.16, "Sr": 1.38, "Al": null, "Sn": -1.96}, "mean_basin_volumes_Å3": {"Ba": 32.9, "Sr": 22.9, "Al": 23.5, "Sn": 51.4}, "electrons_outside_the_atoms_per_formula_unit": null}, "ground_state": {"method": "r²SCAN", "program": "our DFT code", "energy_above_hull_meV_per_atom": 19, "magnetic_order": "none"}, "notes_on_the_results": {"notes": ["The density has maxima away from the nuclei, whose 0.59 electrons per formula unit belong to no atom.", "Some are so faint that a small change of the density could remove them. Al has +0.40 e with them and about +0.11 without, so its charge is not settled."]}, "run_times": {"this_property": ["Our DFT code, r²SCAN single point with Bader charges (7 atoms, 392 k-points): 22 s on 4 vCPUs (AMD EPYC)."]}}